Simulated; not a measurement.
{"formula": "La8Co3Zn2", "space_group": "P2/m", "property": "relaxed structure and formation energy", "method": {"name": "r²SCAN", "program": "dft", "known_error": "On alloys and other crystals with few anions or none in our tests, it missed measured formation enthalpies by 0.05 eV per atom and volumes by 1.5% on average. Its competing phases and elements may have used any of our builds. Put on one zero, their energies agreed within 0.13 meV per atom in nine of ten, but about one magnetic run in fifty ended in another state."}, "notes": ["A learned potential took the relaxation's first steps, and DFT finished it. No distortion of lower symmetry was looked for, except any that an order of spins or orbitals brings, so the crystal may be unstable against one.", "The hull is built from a list of measured and predicted phases of these elements, in the same method. Most of those were relaxed by a learned potential and then loosely by DFT, which in a few left the potential's cell as it was.", "In our tests the cohesive energies of 22 transition metals missed by 0.4 eV per atom on average, and a compound carries its elements' errors in proportion.", "The states at the Fermi level are averaged over about 0.1 eV.", "A label such as La1 counts that element's sites, in the structure's order.", "The formation energy is relative to double hcp La, ferromagnetic fcc Co (lower in r²SCAN than its usual form) and hcp Zn.", "Our list of phases has no other structure of this formula, so none was compared.", "r²SCAN puts the magnetic metals Cr, Fe and Co too low in energy beside many of their compounds, so one that has been made can seem unstable, most of all where that element is among its competing phases. In our tests, the formation energies of CoSb, Co₂P, Zr₂Co, HfCo₂, FeGe, FeSi and Cr₃Si lay about 0.1 to 0.2 eV per atom above measured ones, but those of Pt's alloys with Cr or Fe (CrPt₃, FePt, FePt₃ and Fe₃Pt) lay about as far below."], "structure": {"cell": {"a": 8.154, "b": 4.966, "c": 9.6, "beta": 101.36}, "sites": [["La", "2m", 0.1721, 0, 0.4188], ["La", "2m", 0.3096, 0, 0.0975], ["La", "2n", 0.0142, 0.5, 0.8226], ["La", "2n", 0.417, 0.5, 0.6574], ["Co", "1a", 0, 0, 0], ["Co", "2n", 0.2973, 0.5, 0.3115], ["Zn", "2m", 0.2135, 0, 0.7654]], "relaxed_in": "r²SCAN", "before_relaxation": {"source": "a calculated one from the Alexandria database", "space_group": "P2/m", "cell": {"a": 8.265, "b": 4.876, "c": 9.743, "beta": 102.65}, "sites": [["La", "2m", 0.1768, 0, 0.4145], ["La", "2m", 0.316, 0, 0.1006], ["La", "2n", 0.0264, 0.5, 0.8306], ["La", "2n", 0.413, 0.5, 0.6505], ["Co", "1a", 0, 0, 0], ["Co", "2n", 0.2887, 0.5, 0.3073], ["Zn", "2m", 0.2281, 0, 0.7634]]}}, "values": {"formation_energy_eV_per_atom": -0.03, "energy_above_hull_meV_per_atom": 117, "cohesive_energy_eV_per_atom": 3.77, "band_gap_eV": 0.0, "states_at_fermi_level_per_eV_per_atom": 0.67, "unenhanced_sommerfeld_coefficient_mJ_per_K2_per_mol_of_atoms": 1.59, "density_g_per_cm3": 6.18, "volume_Å3_per_atom": 29.31, "magnetic_order": "none", "dimensions_of_bonding": 3, "is_polar": false, "nearest_neighbours_Å": {"La–Co": 2.29, "La–Zn": 3.08}, "neighbours": {"La1": "2 Co at 2.95 Å (115° apart), 2 Zn at 3.28 and 3.29 Å and 6 La at 3.47 to 3.69 Å", "La2": "3 Co (1 at 2.51 and 2 at 3.24 Å), 2 Zn at 3.13 and 3.85 Å and 6 La at 3.48 to 3.93 Å", "La3": "3 Co (1 at 2.61 and 2 at 3.03 Å), 2 Zn at 3.08 Å and 6 La at 3.46 to 3.92 Å", "La4": "2 Co at 2.29 and 3.27 Å, 2 Zn at 3.27 Å and 6 La at 3.55 to 3.92 Å", "Co1": "6 La (2 at 2.51 and 4 at 3.03 Å, the nearest two 180° apart) and 2 Zn at 3.11 Å", "Co2": "7 La (1 at 2.29, 1 at 2.61 and 5 at 2.95 to 3.27 Å, the nearest two 158° apart)", "Zn": "8 La (7 at 3.08 to 3.29 and 1 at 3.85 Å) and 1 Co at 3.11 Å"}, "lowest_mixture_of_other_formulas": [{"formula": "La2Zn", "space_group": "I4/mmm", "share_of_atoms": 0.462, "formation_energy_eV_per_atom": -0.242, "structure_is_by_analogy": true}, {"formula": "LaCo", "space_group": "P6_3/mmc", "share_of_atoms": 0.41, "formation_energy_eV_per_atom": -0.07, "structure_is_from": "our own calculations"}, {"formula": "La4Co", "space_group": "I4_1/amd", "share_of_atoms": 0.128, "formation_energy_eV_per_atom": -0.05, "structure_is_from": "Alexandria"}], "energy_above_that_mixture_meV_per_atom": 117}, "notes_on_the_results": {"notes": ["No lower state came from starting with parallel spins. The first, coarse run had moments, which died in the relaxation."]}, "run_times": {"relaxation_and_ground_state": ["The learned potential PET-OMat, first guess at the structure, which DFT may not use (13 atoms): 7 s on 4 vCPUs (Intel Xeon).", "r²SCAN single point, 2 runs (13 atoms): 21 s (96 k-points, light settings) and 91 s (24 k-points, spin-polarised) on 4 vCPUs.", "r²SCAN single point, 3 runs (13 atoms): from 15 s (240 k-points) to 24 s (96 k-points, spin-polarised, light settings) on 16 vCPUs (AMD EPYC), summing to 60 s.", "r²SCAN relaxation, 2 runs (13 atoms, 100 k-points, spin-polarised, 8 steps): 93 to 97 s each on 16 vCPUs (AMD EPYC).", "r²SCAN single point with band energies (13 atoms, 120 k-points, bands at 191 k-points): 20 s on 16 vCPUs (AMD EPYC).", "Together these used 80 vCPU-minutes."]}}